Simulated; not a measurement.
{"series": "Permittivity and gap: perovskite CaTiO₃ with 1 Y for Ti and 1 M for Ti in 8 formula units, in the lowest arrangement found, stress-free", "what_changes": "M", "about": "These values are gathered from the members' own records, and the series may have further members that aren't given here. A pair of members is compared in the methods that have both. The methods disagree on it if two put it in opposite orders, each by more than any stated margin, and it's otherwise too close to tell if one is within that margin. Signs are counted likewise. A percentage is null where the mean size is within the margin. Agreement between methods doesn't show that they're right.", "quantities": [{"quantity": "1000 over the mean static permittivity", "methods_and_checks": ["DFT in VASP at 0 K, in small ordered cells, from structures that the learned potential PET-MAD proposed. Each functional has its own relaxations. A ferroelectric cell's permittivity is that of one frozen domain. So a dopant or strain that makes it more polar can lower it here, and yet raise it at room temperature, by bringing the Curie point nearer. No such permittivity has a check against measurements. Of the checks against measurements that bear on such cells, r²SCAN+rVV10 passed 2 and missed 3, as the members' records say. It missed the check of changes with doping and alloying. A doped cell is one arrangement in one shape of cell, either of which can decide the sign of a change. Undoped CaTiO₃'s permittivity in r²SCAN+rVV10 is about 290 to 590 along its axes, against a measured 170 at room temperature (quoted by Železný and others)."], "members": [{"member": "Nb", "note": "As the cell repeats, its added Nb and Y atoms form endless rows of sites under 4 Å apart. By formal charges, its ions' shifts give a polarisation in µC/cm² of 6 in r²SCAN+rVV10, 6.4 in PBEsol and 4.5 in the LDA. Its own record lists a doubt.", "r²SCAN+rVV10": 7.1, "PBEsol": 7.4, "LDA": 7.0}, {"member": "Ta", "note": "As the cell repeats, its added Ta and Y atoms form endless rows of sites under 4 Å apart. By formal charges, its ions' shifts give a polarisation in µC/cm² of 5.7 in r²SCAN+rVV10, 6.3 in PBEsol and 4.8 in the LDA. Its own record lists a doubt.", "r²SCAN+rVV10": 6.8, "PBEsol": 7.7, "LDA": 9.5}], "agreement": {"margin": 0.3, "all methods": {"on_each_member's_sign": {"agree": 2, "disagree": 0}, "on_each_pair's_order": {"agree": 0, "disagree": 0, "too_close_to_tell": 1}}, "PBEsol against r²SCAN+rVV10": {"on_each_member's_sign": {"agree": 2, "disagree": 0}, "on_each_pair's_order": {"agree": 0, "disagree": 0, "too_close_to_tell": 1}, "mean_difference": 0.6, "mean_absolute_difference_as_percent_of_the_mean_size": 8.6, "mean_absolute_difference_in_changes_between_members_as_percent_of_their_mean_size": null}, "LDA against r²SCAN+rVV10": {"on_each_member's_sign": {"agree": 2, "disagree": 0}, "on_each_pair's_order": {"agree": 0, "disagree": 0, "too_close_to_tell": 1}, "mean_difference": 1.3, "mean_absolute_difference_as_percent_of_the_mean_size": 20.1, "mean_absolute_difference_in_changes_between_members_as_percent_of_their_mean_size": null}}}, {"quantity": "the permittivity between fields of ±1 MV/cm along the most polarisable axis", "methods_and_checks": ["DFT in VASP at 0 K, in small ordered cells, from structures that the learned potential PET-MAD proposed. Each functional has its own relaxations. Of the checks against measurements that bear on such cells, r²SCAN+rVV10 passed none and missed 1, as the members' records say. A doped cell is one arrangement in one shape of cell, either of which can decide the sign of a change."], "members": [{"member": "Nb", "note": "As the cell repeats, its added Nb and Y atoms form endless rows of sites under 4 Å apart. The field switches it in r²SCAN+rVV10 and PBEsol. Its own record lists a doubt.", "r²SCAN+rVV10": 163.0, "PBEsol": 167.0, "LDA": 128.0}, {"member": "Ta", "note": "As the cell repeats, its added Ta and Y atoms form endless rows of sites under 4 Å apart. Its own record lists a doubt.", "r²SCAN+rVV10": 142.0, "PBEsol": 145.0, "LDA": 115.0}], "agreement": {"margin": 3.8, "all methods": {"on_each_member's_sign": {"agree": 2, "disagree": 0}, "on_each_pair's_order": {"agree": 1, "disagree": 0}}, "PBEsol against r²SCAN+rVV10": {"on_each_member's_sign": {"agree": 2, "disagree": 0}, "on_each_pair's_order": {"agree": 1, "disagree": 0}, "mean_difference": 3.5, "mean_absolute_difference_as_percent_of_the_mean_size": 2.3, "mean_absolute_difference_in_changes_between_members_as_percent_of_their_mean_size": 4.8}, "LDA against r²SCAN+rVV10": {"on_each_member's_sign": {"agree": 2, "disagree": 0}, "on_each_pair's_order": {"agree": 1, "disagree": 0}, "mean_difference": -31.0, "mean_absolute_difference_as_percent_of_the_mean_size": 20.3, "mean_absolute_difference_in_changes_between_members_as_percent_of_their_mean_size": 38.1}}}, {"quantity": "the gap, in eV", "methods_and_checks": ["DFT in VASP at 0 K, in small ordered cells, from structures that the learned potential PET-MAD proposed. Each functional has its own relaxations, but for the hybrids and any G₀W₀, which are on the r²SCAN+rVV10 structures. Of the checks against measurements that bear on such cells, HSE06 passed 1 and missed none, as the members' records say. A doped cell is one arrangement in one shape of cell, either of which can decide the sign of a change."], "members": [{"member": "Nb", "note": "As the cell repeats, its added Nb and Y atoms form endless rows of sites under 4 Å apart. Its own record lists a doubt.", "r²SCAN+rVV10": 2.77, "PBEsol": 2.38, "LDA": 2.28, "HSE06": 3.92, "dielectric-dependent hybrid": 4.01}, {"member": "Ta", "note": "As the cell repeats, its added Ta and Y atoms form endless rows of sites under 4 Å apart. Its own record lists a doubt.", "r²SCAN+rVV10": 2.83, "PBEsol": 2.45, "LDA": 2.37, "HSE06": 4.0, "dielectric-dependent hybrid": 4.11}], "agreement": {"margin": 0.02, "all methods": {"on_each_member's_sign": {"agree": 2, "disagree": 0}, "on_each_pair's_order": {"agree": 1, "disagree": 0}}, "PBEsol against r²SCAN+rVV10": {"on_each_member's_sign": {"agree": 2, "disagree": 0}, "on_each_pair's_order": {"agree": 1, "disagree": 0}, "mean_difference": -0.385, "mean_absolute_difference_as_percent_of_the_mean_size": 13.8, "mean_absolute_difference_in_changes_between_members_as_percent_of_their_mean_size": 16.7}, "LDA against r²SCAN+rVV10": {"on_each_member's_sign": {"agree": 2, "disagree": 0}, "on_each_pair's_order": {"agree": 1, "disagree": 0}, "mean_difference": -0.475, "mean_absolute_difference_as_percent_of_the_mean_size": 17.0, "mean_absolute_difference_in_changes_between_members_as_percent_of_their_mean_size": 50.0}, "HSE06 against r²SCAN+rVV10": {"on_each_member's_sign": {"agree": 2, "disagree": 0}, "on_each_pair's_order": {"agree": 1, "disagree": 0}, "mean_difference": 1.16, "mean_absolute_difference_as_percent_of_the_mean_size": 41.4, "mean_absolute_difference_in_changes_between_members_as_percent_of_their_mean_size": 33.3}, "dielectric-dependent hybrid against r²SCAN+rVV10": {"on_each_member's_sign": {"agree": 2, "disagree": 0}, "on_each_pair's_order": {"agree": 1, "disagree": 0}, "mean_difference": 1.26, "mean_absolute_difference_as_percent_of_the_mean_size": 45.0, "mean_absolute_difference_in_changes_between_members_as_percent_of_their_mean_size": 66.7}}}]}